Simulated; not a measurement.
{"formula": "Ag2In", "space_group": "I4/mmm", "property": "relaxed structure and formation energy", "method": {"name": "r²SCAN", "program": "dft", "known_error": "On alloys and other crystals with few anions or none in our tests, it missed measured formation enthalpies by 0.05 eV per atom and volumes by 1.5% on average. Its competing phases and elements may have used any of our builds. Put on one zero, their energies agreed within 0.13 meV per atom in nine of ten, but about one magnetic run in fifty ended in another state."}, "notes": ["A learned potential took the relaxation's first steps, and DFT finished it. No distortion of lower symmetry was looked for, except any that an order of spins or orbitals brings, so the crystal may be unstable against one.", "The hull is built from a list of measured and predicted phases of these elements, in the same method. Most of those were relaxed by a learned potential and then loosely by DFT, which in a few left the potential's cell as it was.", "In our tests the cohesive energies of 22 transition metals missed by 0.4 eV per atom on average, and a compound carries its elements' errors in proportion.", "The states at the Fermi level are averaged over about 0.1 eV.", "The formation energy is relative to fcc Ag and tetragonal In."], "values": {"formation_energy_eV_per_atom": -0.028, "energy_above_hull_meV_per_atom": 29, "cohesive_energy_eV_per_atom": 2.74, "band_gap_eV": 0.0, "states_at_fermi_level_per_eV_per_atom": 0.26, "unenhanced_sommerfeld_coefficient_mJ_per_K2_per_mol_of_atoms": 0.62, "density_g_per_cm3": 9.6, "volume_Å3_per_atom": 19.07, "magnetic_order": "none", "dimensions_of_bonding": 3, "is_polar": false, "nearest_neighbours_Å": {"Ag–Ag": 2.88, "Ag–In": 2.95}, "neighbours": {"Ag": "5 Ag (4 at 2.88 and 1 at 3.15 Å) and 5 In (4 at 2.95 and 1 at 3.02 Å)", "In": "10 Ag (8 at 2.95 and 2 at 3.02 Å)"}, "shortest_distances_of_other_pairs_Å": {"In–In": 3.53}, "lowest_mixture_of_other_formulas": [{"formula": "Ag3In", "space_group": "Pmmn", "share_of_atoms": 0.8, "formation_energy_eV_per_atom": -0.054, "structure_is_by_analogy": true}, {"formula": "AgIn2", "space_group": "Fm-3m", "share_of_atoms": 0.2, "formation_energy_eV_per_atom": -0.066, "structure_is_by_analogy": true}], "energy_above_that_mixture_meV_per_atom": 29}, "structure": {"cell": {"a": 3.527, "c": 9.196}, "sites": [["Ag", "4e", 0, 0, 0.3286], ["In", "2a", 0, 0, 0]], "relaxed_in": "r²SCAN", "before_relaxation": {"source": "a calculated one from the Alexandria database", "space_group": "I4/mmm", "cell": {"a": 3.603, "c": 9.16}, "sites": [["Ag", "4e", 0, 0, 0.3289], ["In", "2a", 0, 0, 0]]}}, "notes_on_the_results": {"notes": ["Another structure of this formula, one built by analogy with a form of Ag₂Al, in space group Cmcm, lies 21 meV per atom below the crystal. That structure has a formation energy of −0.049 eV per atom and 18.9 Å³ per atom, and is listed with 6 atoms in its primitive cell. On its own mesh of k-points, that structure's gap is zero in r²SCAN.", "The AgIn₂ in the mixture lies 19 meV per atom below a measured form, which is in space group I4/mcm (COD 1509415).", "No lower state came from starting with parallel spins."]}, "run_times": {"relaxation_and_ground_state": ["The learned potential PET-MAD, first guess at the structure, which DFT may not use (3 atoms): 13 s on 4 vCPUs (AMD EPYC).", "r²SCAN single point, 4 runs (3 atoms): from 4 s (576 k-points, light settings) to 7 s (576 k-points, spin-polarised, light settings) on 4 vCPUs (Intel Xeon), summing to 24 s.", "r²SCAN relaxation (3 atoms, 800 k-points, 4 steps): 8 s on 4 vCPUs (Intel Xeon).", "r²SCAN relaxation (3 atoms, 4,000 k-points, 7 steps): 11 s on 16 vCPUs (Intel Xeon).", "r²SCAN single point with band energies (3 atoms, 864 k-points, bands at 348 k-points): 15 s on 4 vCPUs (Intel Xeon).", "Together these used 6.9 vCPU-minutes."]}}